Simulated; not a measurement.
{"formula": "CaMg2N2", "space_group": "P-3m1", "property": "point defect", "of": {"defect": "La on Ca's site"}, "method": {"name": "HSE06 supercell at one k-point, with the atoms held where r²SCAN left them after a search in PBEsol, and corrected for its size", "program": "VASP 6.6.1, with our DFT code for the band gap and the permittivities, and pydefect 0.10.1 for the correction"}, "notes": ["Charges from +1 to −3 were calculated, in a supercell of 90 atoms whose images lie 10.6 Å apart. There, at one mean-value k-point, away from Γ, VASP relaxed 18 defect structures with PBEsol, and then, with r²SCAN, the best at each charge that the defect held. A relaxation stops, often at its first step in the second functional, once it is predicted to gain under 4 meV more in the first or 8 meV in the second, and that gain is counted. One that runs out of steps may have up to 50 meV left. The size correction (after Kumagai and Oba) uses a static permittivity of 13 to 21 by axis.", "Where La has a partly filled d or f shell, its levels are less sure, since its structures and spins come from semilocal functionals, and a hybrid too can misplace such a shell.", "Only the nearest neighbours are listed, so longer bonds may be left out.", "The remaining notes are on the crystal's structure and ground state.", "The gap in r²SCAN is typically 20 to 30% too narrow, by our tests."], "caution": "Some of these results are doubtful; see the notes after them.", "structure": {"cell": {"a": 3.53, "c": 6.056}, "sites": [["Ca", "1a", 0, 0, 0], ["Mg", "2d", "1/3", "2/3", 0.3598], ["N", "2d", "1/3", "2/3", 0.7331]], "relaxed_in": "r²SCAN", "starting_structure": "a calculated one from the Materials Project"}, "values": {"host_band_gap_eV": 3.25, "stable_charges": null, "transition_levels": [{"charges": "+1/0", "above_valence_band_eV": null, "below_conduction_band_eV": null}]}, "ground_state": {"method": "r²SCAN", "program": "our DFT code", "energy_above_hull_meV_per_atom": 0, "magnetic_order": "none"}, "notes_on_the_results": {"notes": ["VASP then ran HSE06 on three of the defect's structures and on the perfect cell, with the atoms held. Those are the states that were stable in r²SCAN or might become so, with any other spin that lay lowest in PBEsol but that neither of the two could hold, and the hybrid hasn't tested any other charge. The valence-band top is the perfect cell's highest level, moved by r²SCAN's step from its k-point to the true top, and the gap of 3.3 eV is HSE06's by our DFT code.", "The study in r²SCAN has these doubts. At a charge of 0 the electron settles on La, whose empty 4f levels r²SCAN puts too low, so that charge's energy and levels aren't settled. The hybrid ran only on its structures, so a level beside a charge of 0 isn't settled here either.", "As the Fermi level rises through the gap, the defect's charge seems to go from +1 to 0. (+1/0) isn't settled: at a charge of 0, the study in r²SCAN, with self-interaction taken out, traps its electron, and the hybrid binds it less than that study does, and by under 0.6 eV if at all, on a structure from that study. It isn't known whether the defect can turn negative.", "Counting from the valence-band top, the study from r²SCAN's energies, in the same gap, has (+1/0) at 2.85 eV. That study's energy at a charge of 0 isn't plain r²SCAN's, whose self-interaction tends to spread a carrier. The trapped electron's energy is taken from its orbital, as calculated in the same structure without that carrier. Not all of that study's levels are settled.", "At a charge of +1, it has 6 N at 2.60 Å and 6 Mg at 3.05 Å, where Ca had 6 N at 2.60 Å and 6 Mg at 2.98 Å.", "With self-interaction taken out, the study in r²SCAN traps an electron 0.41 eV from the conduction-band bottom, at a charge of 0. Methods can differ by half an eV or more on such a carrier, even on one structure.", "These further numbers aren't settled. A state at a charge of 0 isn't counted, since a carrier is bound less than in r²SCAN with its self-interaction taken out. If it is counted, then by HSE06's own states, at +1 and 0, (+1/0) lies 0.03 eV below the conduction-band bottom.", "No starting structure put a second electron into the first one's distortion, so a state with two may lie lower than any here, which would deepen its level or add one.", "HSE06 often makes so wide a gap too narrow, by a few tenths of an eV or, in the widest, by over 2 eV, so levels may lie further from one edge or both than is given, and one just inside the true gap may be missed."], "on_the_method": {"known_error": "Twenty donors' levels were 0.13 eV from measured ones on average, but the eight deeper than 0.1 eV were 0.3 off and the worst 1.2."}}, "run_times": {"this_property": ["Our DFT code, r²SCAN single point (5 atoms, 196 k-points): 4 s on 4 vCPUs (AMD EPYC).", "Our DFT code, HSE06 single point with band energies (5 atoms, 196 k-points, bands at 2 k-points): 14 s on 16 vCPUs (AMD EPYC).", "Our DFT code, r²SCAN single point with band energies (5 atoms, 320 k-points, bands at 4 k-points): 5 s on 4 vCPUs (AMD EPYC).", "Our DFT code, r²SCAN DFPT Γ-point phonons, permittivity and Born charges with their ground state (5 atoms, 288 k-points, further k-points of its own for the field's response): 13 s on 16 vCPUs (AMD EPYC).", "pydefect, finite-size charge corrections, 26 runs: 2 to 4 s each on 4 vCPUs (AMD EPYC), summing to 71 s.", "Its runs, timed or not, include those on the perfect crystal, and the semilocal search for the defect's structures."]}}